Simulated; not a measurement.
{"formula": "Zr2FeNiSb2", "space_group": "R3m", "property": "magnetic ground state among collinear orders", "method": {"name": "r²SCAN", "program": "dft", "known_error": "On insulators without a U in our tests, it told rightly whether a magnet has a net moment or is an antiferromagnet in 124 of 135, missed measured ordered moments by 0.4 μB on average, and gave an order to 9 of 22 that really have none. Its competing phases and elements may have used one too. Put on one zero, their energies agreed within 0.13 meV per atom in nine of ten, but about one magnetic run in fifty ended in another state."}, "notes": ["The values leave out spin–orbit coupling."], "caution": "Some of these results are doubtful; see the notes after them.", "structure": {"cell": {"a": 4.32, "c": 20.992}, "sites": [["Zr", "3a", 0, 0, 0], ["Zr", "3a", 0, 0, 0.4947], ["Fe", "3a", 0, 0, 0.1198], ["Ni", "3a", 0, 0, 0.6233], ["Sb", "3a", 0, 0, 0.2454], ["Sb", "3a", 0, 0, 0.7497]], "relaxed_in": "r²SCAN", "starting_structure": "a calculated one, made by putting other elements into a structure from the Materials Project or the Crystallography Open Database and relaxing it with the learned potential PET-OMat"}, "values": {"magnetic_order": "none", "kind_of_order_is_decided_in_this_method": true, "net_moment_μB_per_formula_unit": 0.0}, "ground_state": {"method": "r²SCAN", "program": "dft", "energy_above_hull_meV_per_atom": 0}, "notes_on_the_results": {"notes": ["No moments survive from a start with parallel spins.", "Without spin–orbit coupling, a narrow gap in r²SCAN of a compound of Sb, Te, Hg or Tl can be too wide as well as too narrow."]}}